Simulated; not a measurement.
{"formula": "NaLi2AlF6", "space_group": "R3", "property": "refractive index and optical absorption", "method": {"name": "r²SCAN by independent particles, moved to HSE06's gap, without excitons, local fields, phonons or spin–orbit coupling", "program": "dft", "known_error": "In our tests on 54 crystals with direct gaps over 1.2 eV, it missed the refractive index measured below the gap by 3% on average, while Abbe numbers were about a quarter too high, and absorption near the edge was often only half the measured."}, "notes": ["The onsets rest on HSE06's gap, which is too narrow in such halides, and leave out excitons, which lower a real edge and so take back part of that error. In our tests on five, that gap lay from 1.5 eV under the measured edge of absorption to 0.3 above it.", "Coordinates of k are in the reciprocal axes of the conventional cell.", "The remaining notes are on the crystal's structure and ground state.", "The gap of a halide in r²SCAN is typically 25 to 35% too narrow, by our tests."], "values": {"refractive_index_at_long_wavelengths": 1.36, "electronic_permittivity": 1.84, "refractive_index_at_589_nm": 1.36, "birefringence_at_long_wavelengths": 0.001, "birefringence_at_589_nm": 0.001, "abbe_number": 140, "onset_of_direct_absorption_at_1_per_μm_eV": 10.34, "onset_above_band_gap_eV": 0.12, "onset_of_direct_absorption_at_10_per_μm_eV": 10.74, "direct_absorption_at_589_nm_per_μm": 0, "efficiency_of_an_ideal_solar_cell_0.5_μm_thick_by_direct_absorption_percent": 0.0}, "structure": {"cell": {"a": 5.047, "c": 13.905}, "sites": [["Na", "3a", 0, 0, 0], ["Li", "3a", 0, 0, 0.207], ["Li", "3a", 0, 0, 0.7169], ["Al", "3a", 0, 0, 0.5111], ["F", "9b", 0.0316, 0.3629, 0.1081], ["F", "9b", 0.0641, 0.6932, 0.2585]], "relaxed_in": "r²SCAN", "starting_structure": "a calculated one from the Alexandria database"}, "ground_state": {"method": "r²SCAN", "program": "dft", "energy_above_hull_meV_per_atom": 25, "magnetic_order": "none"}, "notes_on_the_results": {"notes": ["Every transition is moved up by 1.39 eV, which makes the least direct gap 10.34 eV, as in HSE06. The band gap in HSE06 is 10.22 eV, and without phonons nothing is absorbed between the two.", "The transition across r²SCAN's least direct gap, at a point near k = (0.02, 0.01, 0.01), is allowed: its Kane energy 2|p|²/m is 2.60 eV, as a mean over polarisations (1.8 across c and 4.2 along c). That is summed over the 2 transitions within about 0.03 eV of the lowest. Another strong transition lies only 0.09 eV higher, and isn't counted.", "The polarisations' onsets lie close together: their spread, from where one reaches 1 per μm to where all do, is 0.02 eV.", "Up to 17 eV, the mean ε₂, smoothed by 0.1 eV, has a peak of 1.3 at 15.0 eV."]}, "run_times": {"this_property": ["HSE06 single point with band energies (10 atoms, 4×4×4 k-mesh, bands at 1 k-point): 10 s on 16 vCPUs (Intel Xeon).", "r²SCAN single point with independent-particle optics (10 atoms, 196 k-points, 62 bands, k·p interpolation between the k-points): 36 s on 4 vCPUs (Intel Xeon).", "r²SCAN single point with independent-particle optics (10 atoms, 196 k-points, 1 k-point for the optics, 23 empty bands): 20 s on 4 vCPUs (Intel Xeon).", "Together these used 6.4 vCPU-minutes."]}}